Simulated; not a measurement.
{"title": "H₂O forming from OH and a neighbouring OH, on bare amorphous HfO₂ (after 2 HCl)", "sort": "an anion's removal by a neighbour's proton", "process": "chemical etching, by neutral molecules or atoms in a vacuum, with no ions, light or solvent", "equation": "*OH + *OH → *O + H₂O(g)", "notation": "A star marks an atom that is bound to the rest of the solid, a dot a dangling bond, and (g) one molecule or atom in the gas.", "surface": "bare amorphous HfO₂. The surface had already been through *Hf + *O + HCl(g) → *Hf–Cl + *O–H. Then came *Hf + *O + HCl(g) → *Hf–Cl + *O–H. Each earlier step gave the lowest such product that a search found, whatever its barrier.", "series": [{"series": "An anion takes a neighbour's proton and leaves (the earlier steps: 2 × HCl)", "what_changes": "the surface and its site", "here": "bare amorphous HfO₂; OH"}], "method": {"slab": "The slab was cut from a glass that the learned potential PET-MAD-S 1.6 quenched from the melt, and that r²SCAN+rVV10 relaxed to zero stress. Its lower part is held, and carries three split water molecules. That potential placed the water, and annealed the slab, and r²SCAN+rVV10 then chose among several forms. For this record DFT relaxed all but the 49 held atoms of the slab's 97 (Hf₂₈H₈O₅₉Cl₂), in a periodic cell of 11.05 by 10.82 Å at 92° (1.19 nm²) that is 25 Å high.", "dft": "Plane-wave PAW DFT, with a cutoff of 540 eV (around which the plane waves fade out), the Γ point alone, Gaussian smearing of 0.01 eV and a dipole correction. Each gas is one molecule in a box, at the same cutoff. Structures were converged on r²SCAN+rVV10's own forces, to 0.03 eV/Å unless a doubt says otherwise, by our optimiser, in which a learned potential only chooses the next point. Each energy is then a single point with a search for lower electronic states, magnetic ones included. The values in HSE06-D3(BJ), rev-vdW-DF2, RPBE and ωB97M-V are such single points on r²SCAN+rVV10's structures, and not those methods' own minima or saddles. RPBE has no dispersion term, so can put a state that dispersion binds, as it does a large adsorbed molecule, far too high.", "search": "Paths were searched with the potential PET-MAD (PET-MAD-S 1.6, learned from r²SCAN without spin), with D3(BJ) added. From 2 choices of reacting atoms it relaxed 95 poses with the bonds half made, tried to climb from 2 of them to saddles, and drove the bonds from 10 other starts, and found 8 paths, repeats included. 2 of the lowest paths were then tried in DFT. The record gives the lowest, preferring those without side reactions. Each saddle has a negative curvature in DFT, and was followed down on both sides. A lower path, or another reaction altogether, may exist. Beside those counts, a second search from 22 new starts, with another learned potential, offered DFT one further path. DFT also relaxed another form of the surface before the step, which was built from another halogen's case.", "zero_point_terms": "They are harmonic, from the vibrations of 14 atoms at and around the reacting bonds, with all the others held.", "warnings": "The optimiser's points go through the program's interface for dynamics, which can warn of a trajectory's energy whenever the search jumps to an unrelated structure. A real change of electronic state at a given structure shows against its single point, and is then listed as a doubt."}, "known_errors": ["This sort of step hasn't been checked against measurements. Where 17 saddles from the same search were set against experiments, mostly for small molecules on silicon and metals, r²SCAN+rVV10's energy from the gas was off by 0.38 eV on average (70% of their mean size), and too low in 16.", "In a random 44 steps with a whole barrier, a harder search from another seed moved that by a mean 0.04 eV (3%), and lowered no highest saddle by over 0.05 eV, but in two it found only a barrier 0.3 or 0.5 eV (5 or 48%) higher. Of eight with a partial or stray path, it lowered one by 1.05 eV (75% of those barriers' mean). Of 11 with no barrier, it gave a saddle in one. ", "Energies are electronic ones, extrapolated to no smearing, with no zero-point, thermal or entropy terms and no spin–orbit coupling. They hold for this slab and coverage, and the slab's size wasn't varied for this case.", "A surface that earlier steps prepared may not be in its lowest form. "], "doubts": ["This is one patch of 1.2 nm² of one glass, whose sites differ from each other and from other patches'."], "reacting_bonds": {"mechanism_searched": "A proton moves from OH to OH, which leaves as H₂O.", "site_and_mechanism": "directly", "bonds_to_form": ["O72–H97"], "bonds_to_break": ["O66–H97"], "bonds_free_to_break_or_stay": ["O72–Hf55", "O72–Hf74"]}, "outcome": "One saddle was found on the path. The step's largest rise is from the surface before the step to the products apart.", "values": [{"quantity": "barrier", "definition": "The energy of the saddle less that of the surface before the step.", "eV": {"r²SCAN+rVV10": 1.15, "HSE06-D3(BJ)": 1.22, "rev-vdW-DF2": 1.12, "RPBE": 1.22, "ωB97M-V": 1.26}, "agreement": "The slab's 4 methods with dispersion span 0.14 eV, or 12% of r²SCAN+rVV10's value.", "zero_point_term_to_add_eV": {"r²SCAN+rVV10": -0.05}}, {"quantity": "reverse barrier", "definition": "The energy of the saddle less that of the path's end.", "eV": {"r²SCAN+rVV10": 0.32, "HSE06-D3(BJ)": 0.29, "rev-vdW-DF2": 0.35, "RPBE": 0.38, "ωB97M-V": 0.34}, "agreement": "The slab's 4 methods with dispersion span 0.06 eV, or 19% of r²SCAN+rVV10's value.", "zero_point_term_to_add_eV": {"r²SCAN+rVV10": -0.04}}, {"quantity": "largest rise", "definition": "Each method's own largest rise from one state to a later one, between the reactants and the products, among the states that it calculated. In r²SCAN+rVV10 it's from the surface before the step to the products apart. In r²SCAN+rVV10 its surface after the step lies 1.63 eV above the lowest product found, so a better way to the gas may need up to that much less.", "eV": {"r²SCAN+rVV10": 2.15, "HSE06-D3(BJ)": 2.07, "rev-vdW-DF2": 1.93, "RPBE": 1.31, "ωB97M-V": 2.21}, "agreement": "The slab's 4 methods with dispersion span 0.28 eV, or 13% of r²SCAN+rVV10's value.", "zero_point_term_to_add_eV": {"r²SCAN+rVV10": -0.11}}, {"quantity": "reaction energy"}, {"quantity": "reaction energy to the lowest product found"}, {"quantity": "reaction energy before anything leaves"}, {"quantity": "desorption energy of what leaves", "definition": "The energy of the products apart less that of the path's end. It includes the surface's relaxation afterwards, and no barrier to it was searched for. In r²SCAN+rVV10 its surface after the step lies 1.63 eV above the lowest product found, so a better way to the gas may need up to that much less.", "eV": {"r²SCAN+rVV10": 1.32, "HSE06-D3(BJ)": 1.15, "rev-vdW-DF2": 1.15, "RPBE": 0.46, "ωB97M-V": 1.29}, "agreement": "The slab's 4 methods with dispersion agree on the sign, and span 0.17 eV, or 13% of r²SCAN+rVV10's value. RPBE, without dispersion, has the same sign as r²SCAN+rVV10.", "zero_point_term_to_add_eV": {"r²SCAN+rVV10": -0.1}}, {"quantity": "reaction energy, from a lower form of the surface"}], "rate_constants": {"about": "log₁₀ of rates in s⁻¹ over one saddle at one site, by harmonic transition-state theory. Each takes its method's energies, and r²SCAN+rVV10's quantum vibrations of the atoms that the zero-point terms cover, with those under 50 cm⁻¹ raised to that. The spread is that of the methods with dispersion. It isn't the whole error, since tunnelling, other paths, anharmonic motion and the other atoms' entropy are left out. None is given where a barrier is too low for the theory, or from a molecule that the method binds by under 3kT. They haven't been checked against measurements, and aren't rates of growth or etching.", "tables": [{"of": "From the surface before the step over the saddle. The products lie above this saddle, so the whole step can be far slower.", "rates": [{"celsius": 25, "log10_per_second": {"r²SCAN+rVV10": -6.0, "HSE06-D3(BJ)": -7.0, "rev-vdW-DF2": -5.4, "RPBE": -7.2, "ωB97M-V": -7.8}, "spread_in_decades": 2.4}, {"celsius": 250, "log10_per_second": {"r²SCAN+rVV10": 2.2, "HSE06-D3(BJ)": 1.6, "rev-vdW-DF2": 2.5, "RPBE": 1.5, "ωB97M-V": 1.2}, "spread_in_decades": 1.3}, {"celsius": 600, "log10_per_second": {"r²SCAN+rVV10": 6.6, "HSE06-D3(BJ)": 6.2, "rev-vdW-DF2": 6.8, "RPBE": 6.2, "ωB97M-V": 6.0}, "spread_in_decades": 0.8}]}, {"of": "Backwards from the path's end over the saddle.", "rates": [{"celsius": 25, "log10_per_second": {"r²SCAN+rVV10": 7.9, "HSE06-D3(BJ)": 8.4, "rev-vdW-DF2": 7.5, "RPBE": 7.0, "ωB97M-V": 7.7}, "spread_in_decades": 0.9}, {"celsius": 250, "log10_per_second": {"r²SCAN+rVV10": 10.2, "HSE06-D3(BJ)": 10.4, "rev-vdW-DF2": 9.9, "RPBE": 9.6, "ωB97M-V": 10.0}, "spread_in_decades": 0.5}, {"celsius": 600, "log10_per_second": {"r²SCAN+rVV10": 11.4, "HSE06-D3(BJ)": 11.5, "rev-vdW-DF2": 11.2, "RPBE": 11.1, "ωB97M-V": 11.3}, "spread_in_decades": 0.3}]}]}, "states": {"about": "All of these are r²SCAN+rVV10's, unless a key names another method. An atom's number is its place in the cell, and a bonded neighbour is any atom within about 1.3 times the sum of the covalent radii, which at a saddle can be a mere contact. Energies count from the surface before the step, with any arriving gas far away. An imaginary wavenumber is from DFT's curvature along a direction that the optimiser's model gave, so its size is a lower limit. Stiff vibrations are the harmonic ones above 1300 cm⁻¹, of the atoms around the reacting bonds alone. A slab's gap and edges are those of the whole thin slab at its k-points, surface states and underside included, so they aren't the material's own. Where a molecule has no bound empty level, its LUMO is a state of its box. The dipole is the whole cell's, and is positive where its positive end is on top.", "in_order": [{"state": "the surface before the step", "is": "a minimum", "energy_eV": 0.0, "lengths_Å": {"O72–H97": 2.64, "O66–H97": 1.0, "O72–Hf55": 2.11, "O72–Hf74": 2.21}, "stiff_vibrations_per_cm": [3053, 3646], "bonded_neighbours_Å": {"Hf55": "O81 1.95, O70 1.98, O72 2.11, O51 2.15, O44 2.20, O66 2.32", "O66": "H97 1.00, Hf52 2.17, Hf55 2.32, Hf74 2.50", "O72": "H95 0.97, Hf55 2.11, Hf74 2.21", "Hf74": "O77 1.91, O82 1.93, O58 1.98, O72 2.21, O66 2.50, O51 2.69", "H97": "O66 1.00"}, "bader_charges_e": {"Hf55": 2.69, "O66": -1.35, "O72": -1.31, "Hf74": 2.62, "H97": 0.6}, "gap_eV": {"r²SCAN+rVV10": 4.08, "HSE06-D3(BJ)": 5.07}, "band_edges_from_the_vacuum_eV": {"r²SCAN+rVV10": {"highest_filled": -7.24, "lowest_empty": -3.16}, "HSE06-D3(BJ)": {"highest_filled": -7.86, "lowest_empty": -2.79}}, "dipole_e_Å": -0.65}, {"state": "the path's start", "is": "a minimum", "energy_eV": 0.0, "lengths_Å": {"O72–H97": 2.65, "O66–H97": 1.0, "O72–Hf55": 2.11, "O72–Hf74": 2.21}}, {"state": "the saddle", "is": "a saddle", "lengths_Å": {"O72–H97": 1.05, "O66–H97": 1.5, "O72–Hf55": 2.29, "O72–Hf74": 2.53}, "angles_deg": {"O66–H97–O72": 137, "Hf55–O72–H97": 93, "Hf74–O72–H97": 76}, "imaginary_wavenumber_per_cm": 325, "stiff_vibrations_per_cm": [1322, 2404, 3752], "bonded_neighbours_Å": {"Hf55": "O81 1.89, O70 1.97, O44 2.12, O51 2.13, O72 2.29, Cl94 2.97", "O66": "Hf52 2.07, Hf73 2.24, Hf74 2.36", "O72": "H95 0.97, H97 1.05, Hf55 2.29, Hf74 2.53", "Hf74": "O77 1.91, O82 1.94, O58 1.96, O66 2.36, O72 2.53, Cl94 2.90", "H97": "O72 1.05"}, "bader_charges_e": {"Hf55": 2.64, "O66": -1.37, "O72": -1.31, "Hf74": 2.58, "H97": 0.65}, "gap_eV": {"r²SCAN+rVV10": 4.31, "HSE06-D3(BJ)": 5.38}, "dipole_e_Å": -0.3, "other_bonds_since_the_reactants": "Hf55–Cl94, O66–Hf73 and Hf74–Cl94 formed, and Hf55–O66 parted"}, {"state": "the path's end", "is": "a minimum", "lengths_Å": {"O72–H97": 1.04, "O66–H97": 2.43, "O72–Hf55": 2.37, "O72–Hf74": 2.49}, "stiff_vibrations_per_cm": [1584, 2396, 3754], "bonded_neighbours_Å": {"Hf55": "O81 1.90, O70 1.97, O44 2.10, O51 2.14, O72 2.37, Cl94 2.94", "O66": "Hf52 2.04, Hf73 2.25, Hf74 2.26", "O72": "H95 0.97, H97 1.04, Hf55 2.37, Hf74 2.49", "Hf74": "O77 1.92, O82 1.96, O58 1.97, O66 2.26, O72 2.49, O51 2.66, Cl94 2.95", "H97": "O72 1.04"}, "bader_charges_e": {"Hf55": 2.63, "O66": -1.36, "O72": -1.27, "Hf74": 2.6, "H97": 0.62}, "gap_eV": {"r²SCAN+rVV10": 4.3, "HSE06-D3(BJ)": 5.37}, "dipole_e_Å": -0.14, "other_bonds_since_the_reactants": "Hf55–Cl94, O66–Hf73 and Hf74–Cl94 formed, and Hf55–O66 parted"}, {"state": "the surface after the step", "is": "a minimum", "bonded_neighbours_Å": {"Hf55": "O81 1.90, O70 1.96, O44 2.11, O51 2.14, Cl94 2.53", "O66": "Hf52 2.06, Hf74 2.22, Hf73 2.33", "Hf74": "O77 1.90, O82 1.96, O58 1.98, O66 2.22, Cl94 2.61"}, "bader_charges_e": {"Hf55": 2.62, "O66": -1.38, "Hf74": 2.58}, "gap_eV": {"r²SCAN+rVV10": 4.11, "HSE06-D3(BJ)": 5.07}, "band_edges_from_the_vacuum_eV": {"r²SCAN+rVV10": {"highest_filled": -7.19, "lowest_empty": -3.08}, "HSE06-D3(BJ)": {"highest_filled": -7.78, "lowest_empty": -2.71}}, "dipole_e_Å": -0.55, "other_bonds_since_the_reactants": "Hf55–Cl94, O66–Hf73 and Hf74–Cl94 formed, and Hf55–O66 and Hf79–Cl94 parted"}, {"state": "the leaving gas", "is": "a molecule of H₂O", "lengths_Å": {"O72–H97": 0.96}, "stiff_vibrations_per_cm": [1642, 3811, 3914], "bonded_neighbours_Å": {"O72": "H95 0.96, H97 0.96", "H97": "O72 0.96"}, "bader_charges_e": {"O72": -1.14, "H97": 0.57}, "homo_lumo_gap_eV": {"r²SCAN+rVV10": 7.22, "HSE06-D3(BJ)": 7.97}}]}, "structures": {"about": "Positions in Å of the reacting groups and the atoms that hold them, with the vacuum along +z. The minima and saddles are r²SCAN+rVV10's. The slab is periodic in its plane, so two bonded atoms may be printed a cell apart.", "the path's start": "O44 5.73 4.37 13.74; O51 3.78 3.03 14.83; Hf52 7.50 3.14 13.58; Hf55 5.09 4.41 15.83; O58 4.38 0.44 14.47; O66 6.47 2.60 15.41; O70 6.39 5.78 16.42; O72 4.88 2.98 17.37; Hf73 7.96 0.01 15.39; Hf74 4.75 1.04 16.32; O77 6.32 -0.04 16.50; O81 3.59 5.66 15.75; O82 3.33 -0.24 16.62; Cl94 1.93 2.79 17.61; H95 4.14 3.12 17.98; H97 7.16 2.49 16.12", "the saddle": "O44 5.72 4.43 13.84; O51 3.84 3.05 14.75; Hf52 7.47 3.10 13.61; Hf55 4.96 4.52 15.82; O58 4.34 0.34 14.47; O66 6.48 2.05 15.10; O70 6.31 5.82 16.42; O72 5.95 2.98 17.21; Hf73 7.85 0.31 15.39; Hf74 4.76 0.95 16.28; O77 6.32 -0.11 16.61; O81 3.53 5.75 15.75; O82 3.34 -0.32 16.62; Cl94 3.03 2.96 17.46; H95 6.46 3.10 18.03; H97 6.60 2.63 16.47", "the path's end": "O44 5.71 4.42 13.83; O51 3.84 2.99 14.74; Hf52 7.44 3.09 13.62; Hf55 5.00 4.44 15.80; O58 4.35 0.27 14.45; O66 6.40 2.04 15.03; O70 6.31 5.77 16.42; O72 5.89 2.91 17.38; Hf73 7.82 0.33 15.36; Hf74 4.79 1.00 16.23; O77 6.32 -0.10 16.61; O81 3.55 5.65 15.65; O82 3.33 -0.25 16.62; Cl94 3.05 3.02 17.47; H95 5.69 3.08 18.31; H97 6.90 2.66 17.33"}, "run_times": ["search for the lowest product with the learned potential PET-MAD and D3(BJ), 2 runs (95 to 97 atoms): 228 to 520 s each on 16 vCPUs (AMD EPYC, Intel Xeon).", "r²SCAN+rVV10 relaxation, with the learned potential PET-MAD choosing the steps, 10 runs (93 to 97 atoms): 44 to 221 s each on 16 vCPUs (AMD EPYC, AMD EPYC 9755, Intel Xeon, Intel Xeon 6975P-C).", "r²SCAN+rVV10 single point, with a search for lower electronic states, 14 runs (93 to 97 atoms): 77 to 835 s each on 16 vCPUs (AMD EPYC, AMD EPYC 9755, Intel Xeon).", "r²SCAN+rVV10 relaxation of a molecule in the DFT code, with the learned potential PET-MAD choosing the steps, 2 runs (2 to 3 atoms): 11 to 25 s each on 8 vCPUs (AMD EPYC, AMD EPYC 9755).", "r²SCAN+rVV10 single point of a molecule in the DFT code, with a search for lower electronic states, 2 runs (2 to 3 atoms): 15 to 50 s each on 8 vCPUs (AMD EPYC, Intel Xeon).", "relaxations with the learned potential PET-MAD and D3(BJ) (97 atoms): 235 s on 8 vCPUs (AMD EPYC).", "search for the step's paths with the learned potential PET-MAD and D3(BJ) (97 atoms): 901 s on 16 vCPUs (AMD EPYC).", "starts for a second search with the learned potential PET-MAD and D3(BJ) (97 atoms): 378 s on 8 vCPUs (AMD EPYC).", "searches for saddles and their ends with a learned potential, and not DFT (97 atoms): 43 s on one shared H100.", "single points on a second search's paths with the learned potential PET-MAD and D3(BJ) (97 atoms): 61 s on 4 vCPUs (AMD EPYC).", "r²SCAN+rVV10 search for saddles and their ends in the DFT code, with the learned potential PET-MAD choosing the steps (97 atoms): 915 s on 16 vCPUs (Intel Xeon).", "rev-vdW-DF2 single point, with a search for lower electronic states, 3 runs (94 to 97 atoms): 73 to 78 s each on 16 vCPUs (AMD EPYC 9755, Intel Xeon).", "RPBE single point, with a search for lower electronic states, 3 runs (94 to 97 atoms): 41 to 57 s each on 16 vCPUs (AMD EPYC 9755, Intel Xeon).", "HSE06-D3(BJ) single point, with a search for lower electronic states, 2 runs (94 to 97 atoms): 22 to 29 s each on one H100.", "ωB97M-V single point, with a search for lower electronic states, 2 runs (94 to 97 atoms): 41 to 51 s each on one H100.", "rev-vdW-DF2 single point of a molecule in the DFT code, with a search for lower electronic states (3 atoms): 33 s on 8 vCPUs (Intel Xeon).", "RPBE single point of a molecule in the DFT code, with a search for lower electronic states (3 atoms): 12 s on 8 vCPUs (AMD EPYC 9755).", "HSE06-D3(BJ) single point of a molecule in the DFT code, with a search for lower electronic states (3 atoms): 32 s on 8 vCPUs (Intel Xeon).", "ωB97M-V single point of a molecule in the DFT code, with a search for lower electronic states (3 atoms): 85 s on 8 vCPUs (AMD EPYC 9755).", "HSE06-D3(BJ) single point, with a search for lower electronic states (97 atoms): 414 s on 16 vCPUs (AMD EPYC).", "ωB97M-V single point, with a search for lower electronic states (97 atoms): 2,390 s on 16 vCPUs (Intel Xeon).", "rev-vdW-DF2 single points on 3 structures in the DFT code, with a search for lower electronic states (97 atoms): 322 s on 16 vCPUs (Intel Xeon).", "RPBE single points on 3 structures in the DFT code, with a search for lower electronic states (97 atoms): 119 s on 16 vCPUs (AMD EPYC).", "HSE06-D3(BJ) single points on 3 structures in the DFT code, with a search for lower electronic states (97 atoms): 2,149 s on 16 vCPUs (Intel Xeon).", "ωB97M-V single points on 3 structures in the DFT code, with a search for lower electronic states (97 atoms): 7,100 s on 16 vCPUs (Intel Xeon).", "r²SCAN+rVV10 force constants by finite differences in the DFT code, 4 runs (94 to 97 atoms): 921 to 1,359 s each on 16 vCPUs (AMD EPYC 9755, Intel Xeon, Intel Xeon 6975P-C).", "r²SCAN+rVV10 force constants by finite differences in the DFT code (3 atoms): 126 s on 8 vCPUs (Intel Xeon)."]}